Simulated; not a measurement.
{"material": "Si₀.₁₂₅Ge₀.₈₇₅/Si₀.₂₅Ge₀.₇₅ on Ge(001)", "family": "junctions of silicon, germanium and tin", "design": {"substrate": "Ge", "face": "001", "first": "Si0.125Ge0.875", "second": "Si0.25Ge0.75"}, "junction": "Si₀.₁₂₅Ge₀.₈₇₅/Si₀.₂₅Ge₀.₇₅ on Ge(001)", "substrate": "Ge", "face": "001", "method": "VASP. Each layer is strained to the substrate's lattice and relaxed in r²SCAN+rVV10. Its band edges are HSE06's, plus the shift that spin–orbit coupling gives the valence edge in r²SCAN. A superlattice of the two, relaxed in r²SCAN, lines them up. An alloy's conduction edge is the centre of its lowest unfolded valley. Its valence edge comes from the centre of its cell's three top levels, split again by the standard three-band formula, with its parents' calculated splitting under this strain and the cell's own strength of spin–orbit coupling.", "check_against_measurements": {"summary": "Against 19 measured junctions on (001), the barrier for holes missed by 0.10 eV on average, which passed narrowly. Most were measured by only one laboratory each, 17 have pure silicon as one side, and only three differ in tin, by up to 10%. The four barriers for electrons all join silicon to alloys with at most 35% germanium, so those in germanium-rich or tin alloys are unchecked, as are junctions of germanium with its tin alloys, the (110) face and the gaps.", "properties": {"barrier for holes": {"bar": "met", "least_change_taken_as_resolved": "0.2 eV"}, "barrier for electrons": {"bar": "missed, with only four measured junctions against the six needed, though those were 0.05 eV off on average", "least_change_taken_as_resolved": "0.2 eV"}}}, "limits": "The atoms are at rest and the interfaces abrupt. Each layer is taken as coherent and uniform, whether or not it could be grown so. This method's gaps are mostly too small, by up to about 0.3 eV in cubic III–V compounds, 0.5 in cubic II–VI ones and 0.9 in ZnO, so it can close a narrow gap that is really open. Against the centre of the top levels in cells of 256 atoms, in r²SCAN without spin–orbit coupling, an alloy's valence edge was mostly within 0.04 eV, but up to 0.12 too low in alloys of very unlike anions, whose highest, partly localised level lay up to 0.18 above it. The small cell also mixes the valleys, so the conduction edge can lie 0.3 eV above the cell's lowest level, and is then uncertain by about 0.1.", "definition": "A barrier is the step in energy that a carrier meets in passing from the first layer into the second, as the mean of the superlattice's two interfaces. For electrons it is the second layer's conduction edge less the first's, and for holes the first layer's valence edge less the second's.", "barriers_eV": {"HSE06": {"electrons": -0.095, "holes": 0.05}, "HSE06 with spin–orbit coupling": {"electrons": -0.095, "holes": 0.071}}, "alignment_as_calculated": "of type II, with electrons in the second layer and holes in the first, whose edges lie 0.72 eV apart, though its smaller barrier is near enough to zero for the method's error to change the type", "first_layer": {"material": "Si0.125Ge0.875", "cell": "one special quasirandom structure of 32 atoms", "unstrained_a_by_Vegards_law_A": 5.623, "mean_strain_in_plane_percent": 0.48, "strain_along_growth_axis_percent": -0.44, "mean_tensile_stress_in_plane_GPa": 0.8, "mean_bond_lengths_A": {"Ge–Ge": 2.449, "Si–Ge": 2.41, "Si–Si": 2.374}, "band_gap_eV": {"HSE06": 0.88, "HSE06 with spin–orbit coupling": 0.811}, "HSE06_valleys_above_conduction_edge_eV": {"L": [0.02, 0.0, 0.01, 0.01], "Δ": [0.16, 0.15, 0.05], "X": [0.3, 0.26, 0.2], "Γ": [0.28]}, "splitting_of_top_two_valence_bands_from_its_parents_under_this_strain_eV": 0.045, "small_cells_own_highest_level_above_the_valence_edge_eV": 0.003, "structure_before_relaxing": {"cell_A": [[7.99, 0.0, 0.0], [0.0, 7.99, 0.0], [0.0, 0.0, 11.195]], "symbols": ["Si", "Si", "Ge", "Ge", "Ge", "Ge", "Ge", "Ge", "Ge", "Ge", "Ge", "Ge", "Ge", "Ge", "Ge", "Ge", "Ge", "Ge", "Ge", "Si", "Ge", "Ge", "Ge", "Si", "Ge", "Ge", "Ge", "Ge", "Ge", "Ge", "Ge", "Ge"], "positions_A": [[0.0, 0.0, 0.7], [1.998, 0.0, 2.099], [1.998, 1.998, 3.499], [0.0, 1.998, 4.898], [0.0, 0.0, 6.297], [1.998, 0.0, 7.697], [1.998, 1.998, 9.096], [0.0, 1.998, 10.496], [0.0, 3.995, 0.7], [1.998, 3.995, 2.099], [1.998, 5.993, 3.499], [0.0, 5.993, 4.898], [0.0, 3.995, 6.297], [1.998, 3.995, 7.697], [1.998, 5.993, 9.096], [0.0, 5.993, 10.496], [3.995, 0.0, 0.7], [5.993, 0.0, 2.099], [5.993, 1.998, 3.499], [3.995, 1.998, 4.898], [3.995, 0.0, 6.297], [5.993, 0.0, 7.697], [5.993, 1.998, 9.096], [3.995, 1.998, 10.496], [3.995, 3.995, 0.7], [5.993, 3.995, 2.099], [5.993, 5.993, 3.499], [3.995, 5.993, 4.898], [3.995, 3.995, 6.297], [5.993, 3.995, 7.697], [5.993, 5.993, 9.096], [3.995, 5.993, 10.496]]}, "structure_after_relaxing": {"cell_A": [[7.99, 0.0, 0.0], [0.0, 7.99, 0.0], [0.0, 0.0, 11.196]], "symbols": ["Si", "Si", "Ge", "Ge", "Ge", "Ge", "Ge", "Ge", "Ge", "Ge", "Ge", "Ge", "Ge", "Ge", "Ge", "Ge", "Ge", "Ge", "Ge", "Si", "Ge", "Ge", "Ge", "Si", "Ge", "Ge", "Ge", "Ge", "Ge", "Ge", "Ge", "Ge"], "positions_A": [[0.027, 0.006, 0.728], [1.979, 0.009, 2.077], [2.021, 1.966, 3.492], [0.004, 1.994, 4.892], [-0.0, 0.005, 6.305], [2.007, 0.009, 7.698], [2.022, 1.993, 9.127], [0.005, 1.966, 10.526], [0.0, 3.99, 0.707], [2.006, 3.987, 2.099], [1.997, 6.024, 3.462], [0.004, 5.997, 4.892], [0.004, 3.99, 6.299], [2.002, 3.986, 7.704], [1.999, 5.996, 9.097], [0.006, 6.024, 10.526], [3.968, 0.027, 0.7], [6.013, 0.009, 2.076], [5.969, 1.992, 3.516], [3.99, 1.989, 4.885], [3.995, 0.028, 6.274], [5.983, 0.009, 7.698], [5.97, 1.988, 9.133], [3.992, 1.992, 10.504], [3.994, 3.968, 0.676], [5.984, 3.986, 2.1], [5.992, 5.998, 3.486], [3.99, 6.002, 4.884], [3.99, 3.968, 6.268], [5.987, 3.986, 7.704], [5.993, 6.001, 9.103], [3.992, 5.998, 10.503]]}}, "second_layer": {"material": "Si0.25Ge0.75", "cell": "one special quasirandom structure of 32 atoms", "unstrained_a_by_Vegards_law_A": 5.596, "mean_strain_in_plane_percent": 0.96, "strain_along_growth_axis_percent": -0.87, "mean_tensile_stress_in_plane_GPa": 1.6, "mean_bond_lengths_A": {"Ge–Ge": 2.451, "Si–Ge": 2.413, "Si–Si": 2.377}, "band_gap_eV": {"HSE06": 0.835, "HSE06 with spin–orbit coupling": 0.788}, "HSE06_valleys_above_conduction_edge_eV": {"Δ": [0.2, 0.19, 0.0], "X": [0.34, 0.3, 0.12], "L": [0.14, 0.15, 0.13, 0.16], "Γ": [0.64]}, "splitting_of_top_two_valence_bands_from_its_parents_under_this_strain_eV": 0.097, "small_cells_own_highest_level_above_the_valence_edge_eV": 0.003, "structure_before_relaxing": {"cell_A": [[7.99, 0.0, 0.0], [0.0, 7.99, 0.0], [0.0, 0.0, 11.091]], "symbols": ["Ge", "Ge", "Ge", "Ge", "Si", "Ge", "Ge", "Ge", "Ge", "Ge", "Ge", "Ge", "Si", "Si", "Ge", "Ge", "Ge", "Ge", "Ge", "Si", "Ge", "Ge", "Ge", "Ge", "Ge", "Ge", "Si", "Ge", "Si", "Ge", "Si", "Si"], "positions_A": [[0.0, 0.0, 0.693], [1.998, 0.0, 2.08], [1.998, 1.998, 3.466], [0.0, 1.998, 4.852], [0.0, 0.0, 6.239], [1.998, 0.0, 7.625], [1.998, 1.998, 9.012], [0.0, 1.998, 10.398], [0.0, 3.995, 0.693], [1.998, 3.995, 2.08], [1.998, 5.993, 3.466], [0.0, 5.993, 4.852], [0.0, 3.995, 6.239], [1.998, 3.995, 7.625], [1.998, 5.993, 9.012], [0.0, 5.993, 10.398], [3.995, 0.0, 0.693], [5.993, 0.0, 2.08], [5.993, 1.998, 3.466], [3.995, 1.998, 4.852], [3.995, 0.0, 6.239], [5.993, 0.0, 7.625], [5.993, 1.998, 9.012], [3.995, 1.998, 10.398], [3.995, 3.995, 0.693], [5.993, 3.995, 2.08], [5.993, 5.993, 3.466], [3.995, 5.993, 4.852], [3.995, 3.995, 6.239], [5.993, 3.995, 7.625], [5.993, 5.993, 9.012], [3.995, 5.993, 10.398]]}, "structure_after_relaxing": {"cell_A": [[7.99, 0.0, 0.0], [0.0, 7.99, 0.0], [0.0, 0.0, 11.094]], "symbols": ["Ge", "Ge", "Ge", "Ge", "Si", "Ge", "Ge", "Ge", "Ge", "Ge", "Ge", "Ge", "Si", "Si", "Ge", "Ge", "Ge", "Ge", "Ge", "Si", "Ge", "Ge", "Ge", "Ge", "Ge", "Ge", "Si", "Ge", "Si", "Ge", "Si", "Si"], "positions_A": [[-0.004, -0.005, 0.695], [2.007, -0.004, 2.086], [2.025, 2.002, 3.501], [-0.0, 2.002, 4.911], [-0.008, -0.012, 6.247], [1.978, -0.006, 7.598], [1.993, 2.027, 8.973], [-0.001, 2.006, 10.397], [-0.008, 4.001, 0.701], [2.003, 4.001, 2.079], [1.994, 5.99, 3.486], [-0.024, 5.988, 4.883], [0.017, 4.006, 6.267], [2.003, 4.0, 7.579], [2.024, 5.962, 8.988], [-0.023, 5.984, 10.367], [4.001, -0.035, 0.664], [5.984, -0.027, 2.116], [5.966, 2.007, 3.509], [3.996, 2.028, 4.887], [4.003, 0.02, 6.219], [6.013, -0.028, 7.628], [5.997, 2.002, 8.996], [3.996, 2.001, 10.387], [4.006, 4.03, 0.669], [5.988, 4.023, 2.111], [5.995, 5.985, 3.493], [4.017, 5.962, 4.861], [3.976, 3.977, 6.241], [5.985, 4.021, 7.605], [5.967, 5.987, 9.01], [4.018, 5.989, 10.359]]}}, "superlattice_before_relaxing": {"cell_A": [[7.99, 0.0, 0.0], [0.0, 7.99, 0.0], [0.0, 0.0, 33.436]], "symbols": ["Si", "Si", "Ge", "Ge", "Ge", "Ge", "Ge", "Ge", "Ge", "Ge", "Ge", "Ge", "Ge", "Ge", "Ge", "Ge", "Ge", "Ge", "Ge", "Si", "Ge", "Ge", "Ge", "Si", "Ge", "Ge", "Ge", "Ge", "Ge", "Ge", "Ge", "Ge", "Si", "Si", "Ge", "Ge", "Ge", "Ge", "Ge", "Ge", "Ge", "Ge", "Ge", "Si", "Ge", "Ge", "Ge", "Ge", "Ge", "Ge", "Ge", "Ge", "Si", "Ge", "Ge", "Ge", "Ge", "Ge", "Ge", "Ge", "Si", "Si", "Ge", "Ge", "Ge", "Ge", "Ge", "Si", "Ge", "Ge", "Ge", "Ge", "Ge", "Ge", "Si", "Ge", "Si", "Ge", "Si", "Si", "Ge", "Ge", "Ge", "Ge", "Ge", "Ge", "Ge", "Ge", "Ge", "Ge", "Ge", "Si", "Ge", "Ge", "Si", "Ge"], "positions_A": [[0.027, 0.006, 0.728], [1.979, 0.009, 2.077], [2.021, 1.966, 3.492], [0.004, 1.994, 4.892], [7.99, 0.005, 6.305], [2.007, 0.009, 7.698], [2.022, 1.993, 9.127], [0.005, 1.966, 10.526], [0.0, 3.99, 0.707], [2.006, 3.987, 2.099], [1.997, 6.024, 3.462], [0.004, 5.997, 4.892], [0.004, 3.99, 6.299], [2.002, 3.986, 7.704], [1.999, 5.996, 9.097], [0.006, 6.024, 10.526], [3.968, 0.027, 0.7], [6.013, 0.009, 2.076], [5.969, 1.992, 3.516], [3.99, 1.989, 4.885], [3.995, 0.028, 6.274], [5.983, 0.009, 7.698], [5.97, 1.988, 9.133], [3.992, 1.992, 10.504], [3.994, 3.968, 0.676], [5.984, 3.986, 2.1], [5.992, 5.998, 3.486], [3.99, 6.002, 4.884], [3.99, 3.968, 6.268], [5.987, 3.986, 7.704], [5.993, 6.001, 9.103], [3.992, 5.998, 10.503], [0.027, 0.006, 11.924], [1.979, 0.009, 13.274], [2.021, 1.966, 14.688], [0.004, 1.994, 16.088], [0.0, 3.99, 11.903], [2.006, 3.987, 13.296], [1.997, 6.024, 14.659], [0.004, 5.997, 16.089], [3.968, 0.027, 11.897], [6.013, 0.009, 13.273], [5.969, 1.992, 14.712], [3.99, 1.989, 16.081], [3.994, 3.968, 11.873], [5.984, 3.986, 13.296], [5.992, 5.998, 14.682], [3.99, 6.002, 16.081], [7.986, 7.985, 17.49], [2.007, 7.986, 18.88], [2.025, 2.002, 20.296], [7.99, 2.002, 21.706], [7.983, 7.978, 23.041], [1.978, 7.985, 24.393], [1.993, 2.027, 25.768], [7.99, 2.006, 27.192], [7.982, 4.001, 17.496], [2.003, 4.001, 18.874], [1.994, 5.99, 20.28], [7.967, 5.988, 21.677], [0.017, 4.006, 23.062], [2.003, 4.0, 24.373], [2.024, 5.962, 25.783], [7.967, 5.984, 27.161], [4.001, 7.955, 17.458], [5.984, 7.964, 18.91], [5.966, 2.007, 20.303], [3.996, 2.028, 21.682], [4.003, 0.02, 23.013], [6.013, 7.963, 24.422], [5.997, 2.002, 25.79], [3.996, 2.001, 27.182], [4.006, 4.03, 17.464], [5.988, 4.023, 18.905], [5.995, 5.985, 20.287], [4.017, 5.962, 21.655], [3.976, 3.977, 23.035], [5.985, 4.021, 24.4], [5.967, 5.987, 25.804], [4.018, 5.989, 27.154], [7.986, 7.985, 28.584], [2.007, 7.986, 29.975], [2.025, 2.002, 31.39], [7.99, 2.002, 32.8], [7.982, 4.001, 28.59], [2.003, 4.001, 29.968], [1.994, 5.99, 31.375], [7.967, 5.988, 32.772], [4.001, 7.955, 28.553], [5.984, 7.964, 30.005], [5.966, 2.007, 31.398], [3.996, 2.028, 32.776], [4.006, 4.03, 28.558], [5.988, 4.023, 30.0], [5.995, 5.985, 31.382], [4.017, 5.962, 32.75]]}, "superlattice_after_relaxing": {"cell_A": [[7.99, 0.0, 0.0], [0.0, 7.99, 0.0], [0.0, 0.0, 33.436]], "symbols": ["Si", "Si", "Ge", "Ge", "Ge", "Ge", "Ge", "Ge", "Ge", "Ge", "Ge", "Ge", "Ge", "Ge", "Ge", "Ge", "Ge", "Ge", "Ge", "Si", "Ge", "Ge", "Ge", "Si", "Ge", "Ge", "Ge", "Ge", "Ge", "Ge", "Ge", "Ge", "Si", "Si", "Ge", "Ge", "Ge", "Ge", "Ge", "Ge", "Ge", "Ge", "Ge", "Si", "Ge", "Ge", "Ge", "Ge", "Ge", "Ge", "Ge", "Ge", "Si", "Ge", "Ge", "Ge", "Ge", "Ge", "Ge", "Ge", "Si", "Si", "Ge", "Ge", "Ge", "Ge", "Ge", "Si", "Ge", "Ge", "Ge", "Ge", "Ge", "Ge", "Si", "Ge", "Si", "Ge", "Si", "Si", "Ge", "Ge", "Ge", "Ge", "Ge", "Ge", "Ge", "Ge", "Ge", "Ge", "Ge", "Si", "Ge", "Ge", "Si", "Ge"], "positions_A": [[0.024, 0.007, 0.737], [1.979, 0.005, 2.081], [2.022, 1.966, 3.491], [0.007, 1.994, 4.896], [7.991, 0.006, 6.309], [2.007, 0.009, 7.702], [2.023, 1.994, 9.13], [0.006, 1.967, 10.528], [-0.004, 3.988, 0.711], [2.007, 3.99, 2.098], [1.997, 6.024, 3.467], [0.005, 5.996, 4.897], [0.005, 3.989, 6.303], [2.003, 3.986, 7.707], [1.999, 5.996, 9.099], [0.007, 6.023, 10.529], [3.971, 0.024, 0.711], [6.013, 0.013, 2.088], [5.968, 1.992, 3.527], [3.988, 1.989, 4.89], [3.994, 0.028, 6.278], [5.984, 0.009, 7.701], [5.97, 1.989, 9.136], [3.991, 1.993, 10.505], [4.0, 3.97, 0.68], [5.984, 3.982, 2.109], [5.993, 5.998, 3.491], [3.99, 6.001, 4.889], [3.99, 3.967, 6.272], [5.988, 3.985, 7.707], [5.994, 6.0, 9.106], [3.991, 5.997, 10.505], [0.028, 0.007, 11.923], [1.979, 0.012, 13.273], [2.02, 1.96, 14.7], [-0.004, 1.988, 16.093], [0.002, 3.989, 11.908], [2.006, 3.983, 13.304], [1.997, 6.03, 14.656], [0.004, 6.004, 16.084], [3.967, 0.029, 11.895], [6.013, 0.01, 13.268], [5.968, 1.988, 14.709], [3.997, 1.984, 16.086], [3.993, 3.967, 11.877], [5.984, 3.986, 13.299], [5.992, 6.002, 14.679], [3.989, 6.009, 16.076], [7.982, 7.993, 17.514], [2.006, 8.005, 18.896], [2.018, 2.006, 20.32], [7.986, 2.005, 21.723], [7.981, 7.973, 23.039], [1.977, 7.982, 24.391], [1.992, 2.032, 25.761], [7.99, 2.01, 27.187], [7.991, 3.994, 17.482], [2.002, 3.984, 18.876], [1.999, 5.987, 20.268], [7.966, 5.984, 21.665], [0.016, 4.012, 23.064], [2.003, 4.002, 24.368], [2.026, 5.957, 25.78], [7.966, 5.979, 27.154], [4.002, 8.017, 17.482], [5.982, 7.974, 18.93], [5.97, 2.016, 20.314], [3.998, 2.032, 21.688], [4.004, 0.019, 23.011], [6.013, 7.96, 24.421], [5.997, 2.004, 25.785], [3.996, 2.006, 27.177], [3.993, 3.971, 17.449], [5.987, 4.015, 18.886], [5.988, 5.978, 20.276], [4.017, 5.959, 21.652], [3.976, 3.979, 23.036], [5.984, 4.024, 24.397], [5.967, 5.985, 25.801], [4.019, 5.984, 27.146], [7.988, 7.982, 28.565], [2.008, 7.98, 29.952], [2.03, 1.99, 31.367], [7.999, 1.962, 32.768], [7.979, 4.002, 28.595], [2.004, 4.005, 29.971], [1.992, 6.0, 31.374], [7.966, 6.028, 32.776], [4.0, 7.951, 28.533], [5.984, 7.96, 29.975], [5.964, 1.98, 31.387], [3.99, 1.988, 32.757], [4.009, 4.034, 28.563], [5.989, 4.024, 30.018], [5.999, 6.009, 31.381], [4.02, 6.002, 32.742]]}, "run_times": ["r²SCAN+rVV10 relaxation of a strained layer in VASP, 2 runs (32 atoms): 1,734 to 2,855 s each on 16 vCPUs (AMD EPYC).", "r²SCAN and HSE06 levels of a strained layer in VASP, 2 runs (32 atoms): 2,785 to 2,875 s each on 16 vCPUs (AMD EPYC, Intel Xeon).", "r²SCAN levels of a strained layer, without and with spin–orbit coupling, in VASP, 2 runs (32 atoms): 670 to 1,205 s each on 16 vCPUs (AMD EPYC).", "r²SCAN relaxation of the superlattice in VASP (96 atoms): 1,099 s on 60 vCPUs (AMD EPYC)."]}